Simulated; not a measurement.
{"series": "infrared bands: on β-Si₃N₄(0001) with 6.0 NH₂ and 6.0 NH per nm²: first HfCl₄ binds at N–H and loses Cl as HCl; and in this step HY replaces the grafted group's Cl with Y, releasing HCl", "what_changes": "the molecule HY", "about": "These values are gathered from the members' own records, and the series may have further members that aren't given here. A pair of members is compared in the methods that have both. The methods disagree on it if two put it in opposite orders, each by more than any stated margin, and it's otherwise too close to tell if one is within that margin. Signs are counted likewise. A percentage is null where the mean size is within the margin. Agreement between methods doesn't show that they're right.", "quantities": [{"quantity": "the harmonic wavenumber of the mean N–H stretch of weakly hydrogen-bonded NH₂ on A, after the step, in cm⁻¹", "methods_and_checks": ["Plane-wave PAW DFT on slabs in VASP 6.6.1, with each method's force constants at its own minimum, for the atoms around the named group alone. In the quantity's name, M stands for an added group's central atom, A for one of the face's own atoms other than C, N, O or a chalcogen, and Hal for a halogen. A mean is over r²SCAN+rVV10's modes of that motion, by our code's assignment, whatever their phase or intensity, so neither it nor a highest mode need be where a member's band peaks. The other methods' modes are matched to those. Anharmonicity, which these values lack, lowers a stretch of H by about 4%, or more if it's hydrogen-bonded. Against 27 measured bands of groups on oxides and nitrides, mostly as powders or films, r²SCAN+rVV10's wavenumbers (with anharmonicity for stretches of H, and otherwise harmonic) are a median 1.5% off, or 27 cm⁻¹, with 11 too high. 25 are within 6%, and the worst is 9% off. Of 24 differences of 20 cm⁻¹ or more between like bands, 19 have the right sign, and their median error is 60%. 2 more measured bands couldn't be matched with a calculated one. 1 hadn't finished, and couldn't turn the verdict. That missed our marks, which were a median of 2.5%, nine in ten within 6%, four signs in five, and differences to 50%."], "members": [{"member": "NH₃", "note": "Here it's the mean N–H stretch of weakly hydrogen-bonded NH₂ on Si.", "r²SCAN+rVV10": 3457.0, "rev-vdW-DF2": 3345.0, "PBEsol": 3315.0}, {"member": "N₂H₄", "note": "Here it's the mean N–H stretch of weakly hydrogen-bonded NH₂ on Si.", "r²SCAN+rVV10": 3564.0, "rev-vdW-DF2": 3451.0, "PBEsol": 3440.0}], "agreement": {"margin": 10.0, "all methods": {"on_each_member's_sign": {"agree": 2, "disagree": 0}, "on_each_pair's_order": {"agree": 1, "disagree": 0}}, "rev-vdW-DF2 against r²SCAN+rVV10": {"on_each_member's_sign": {"agree": 2, "disagree": 0}, "on_each_pair's_order": {"agree": 1, "disagree": 0}, "mean_difference": -112.0, "mean_absolute_difference_as_percent_of_the_mean_size": 3.2, "mean_absolute_difference_in_changes_between_members_as_percent_of_their_mean_size": 0.9}, "PBEsol against r²SCAN+rVV10": {"on_each_member's_sign": {"agree": 2, "disagree": 0}, "on_each_pair's_order": {"agree": 1, "disagree": 0}, "mean_difference": -133.0, "mean_absolute_difference_as_percent_of_the_mean_size": 3.8, "mean_absolute_difference_in_changes_between_members_as_percent_of_their_mean_size": 16.8}}}]}